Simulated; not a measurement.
{"series": "Loss of F from InFₙ as a radical, in the gas", "what_changes": "the number of ligands, n", "about": "These values are gathered from the members' own records, and the series may have further members that aren't given here. A pair of members is compared in the methods that have both. The methods disagree on it if two put it in opposite orders, each by more than any stated margin, and it's otherwise too close to tell if one is within that margin. Signs are counted likewise. A percentage is null where the mean size is within the margin. Agreement between methods doesn't show that they're right.", "quantities": [{"quantity": "the reaction's enthalpy at 298 K, in kJ/mol", "methods_and_checks": ["Single points, in Gaussian bases, on PBE0-D3(BJ) structures, with shared vibrational and spin–orbit terms. CCSD(T) is in a triple-zeta basis, with MP2's correction to quadruple zeta. A member may never have been made. The check that follows covers only the members that are marked as within it. On 36 measured main-group bond enthalpies (nearly all to H, halogens or alkyls, and none of them to Ga or In), ωB97M-V is off by a mean of 10 kJ/mol (3.1%), and passes the marks that were set beforehand."], "members": [{"member": "InF3", "ωB97M-V": 425.8, "PBE0-D3(BJ)": 409.1, "r²SCAN-D4": 417.9, "ωB97M(2)": 424.4, "CCSD(T)": 424.9}, {"member": "InF2", "ωB97M-V": 251.9, "PBE0-D3(BJ)": 249.8, "r²SCAN-D4": 271.5, "ωB97M(2)": 248.3, "CCSD(T)": 235.3}, {"member": "InF", "note": "In has a degenerate ground state, whose spin–orbit lowering (about 19 kJ/mol to first order) is treated only roughly, and may be missed in part or wholly. Every method shares that error.", "ωB97M-V": 519.2, "PBE0-D3(BJ)": 507.4, "r²SCAN-D4": 523.5, "ωB97M(2)": 520.6, "CCSD(T)": 516.4}], "agreement": {"margin": 4.0, "all methods": {"on_each_member's_sign": {"agree": 3, "disagree": 0}, "on_each_pair's_order": {"agree": 3, "disagree": 0}}, "PBE0-D3(BJ) against ωB97M-V": {"on_each_member's_sign": {"agree": 3, "disagree": 0}, "on_each_pair's_order": {"agree": 3, "disagree": 0}, "mean_difference": -10.2, "mean_absolute_difference_as_percent_of_the_mean_size": 2.6, "mean_absolute_difference_in_changes_between_members_as_percent_of_their_mean_size": 5.5}, "r²SCAN-D4 against ωB97M-V": {"on_each_member's_sign": {"agree": 3, "disagree": 0}, "on_each_pair's_order": {"agree": 3, "disagree": 0}, "mean_difference": 5.33, "mean_absolute_difference_as_percent_of_the_mean_size": 2.7, "mean_absolute_difference_in_changes_between_members_as_percent_of_their_mean_size": 10.3}, "ωB97M(2) against ωB97M-V": {"on_each_member's_sign": {"agree": 3, "disagree": 0}, "on_each_pair's_order": {"agree": 3, "disagree": 0}, "mean_difference": -1.2, "mean_absolute_difference_as_percent_of_the_mean_size": 0.5, "mean_absolute_difference_in_changes_between_members_as_percent_of_their_mean_size": 1.9}, "CCSD(T) against ωB97M-V": {"on_each_member's_sign": {"agree": 3, "disagree": 0}, "on_each_pair's_order": {"agree": 3, "disagree": 0}, "mean_difference": -6.77, "mean_absolute_difference_as_percent_of_the_mean_size": 1.7, "mean_absolute_difference_in_changes_between_members_as_percent_of_their_mean_size": 5.9}}}, {"quantity": "the length of the bond that breaks, in Å", "methods_and_checks": ["Relaxed in PBE0-D3(BJ), in the DFT code. On 33 measured gas-phase bond lengths, PBE0-D3(BJ) is off by a mean of 0.009 Å (0.5%), and passes the marks that were set beforehand."], "members": [{"member": "InF3", "PBE0-D3(BJ)": 1.919}, {"member": "InF2", "PBE0-D3(BJ)": 1.957}, {"member": "InF", "PBE0-D3(BJ)": 1.995}]}]}